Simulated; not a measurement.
{"formula": "Cr3FeP4", "space_group": "Pm", "property": "Bader charges", "method": {"name": "r²SCAN, with Bader's analysis of the density", "program": "our DFT code", "known_error": "In our tests on over 100 crystals, our DFT code's and VASP's mean charges of an element differed by 0.01 e in the median, and by about 0.3 e at most, in perchlorates, where our DFT code's match a calculation with all the electrons."}, "notes": ["Sites are numbered by element in the order of the structure's list, and are given only where an element's atoms differ by 0.05 e or more.", "A Bader charge is not an oxidation state: in a salt it's usually smaller, and in an alloy it also counts how the atoms share the space.", "Our own script averages the atoms' charges, and gives any maximum of the density on a bond between two like atoms of a non-metal or metalloid to those atoms.", "Electrons between the atoms, as in an electride, count as an atom's unless the density has a maximum there.", "The remaining notes are on the crystal's structure and ground state.", "r²SCAN puts the magnetic metals Cr, Fe and Co too low in energy beside many of their compounds, so one that has been made can seem unstable, most of all where that element is among its competing phases.", "r²SCAN can give a metal moments that are too large, or that the real one lacks, and can choose the wrong order."], "caution": "The crystal's structure or ground state is in some doubt; see the notes after the results.", "structure": {"cell": {"a": 5.241, "b": 3.388, "c": 5.878, "beta": 90.27}, "sites": [["Cr", "1a", 0, 0, 0], ["Cr", "1a", 0.4981, 0, 0.911], ["Cr", "1b", 0.0174, 0.5, 0.4057], ["Fe", "1b", 0.5132, 0.5, 0.4979], ["P", "1a", 0.331, 0, 0.2915], ["P", "1a", 0.7994, 0, 0.6212], ["P", "1b", 0.2044, 0.5, 0.7766], ["P", "1b", 0.6925, 0.5, 0.1362]], "relaxed_in": "r²SCAN", "starting_structure": "a calculated one from the Open Quantum Materials Database"}, "values": {"mean_charges_e": {"Cr": 0.97, "Fe": 0.4, "P": -0.83}, "charges_of_unlike_sites_e": {"P1": -0.76, "P2": -0.8, "P3": -0.91, "P4": -0.86}, "mean_basin_volumes_Å3": {"Cr": 9.6, "Fe": 10.0, "P": 16.4}}, "ground_state": {"method": "r²SCAN", "program": "our DFT code", "energy_above_hull_meV_per_atom": 58, "magnetic_order": "ferrimagnetic", "kind_of_order_is_decided_in_this_method": false}, "notes_on_the_results": {"notes": ["The remaining notes are on the crystal's structure and ground state.", "The magnetic order is undecided, since the lowest states are too close to rank with confidence."]}, "run_times": {"this_property": ["Our DFT code, r²SCAN single point with Bader charges (8 atoms, 840 k-points, spin-polarised): 85 s on 16 vCPUs (AMD EPYC)."]}}